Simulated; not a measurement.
{"formula": "BaRhGe3", "space_group": "I4mm", "property": "Bader charges", "method": {"name": "r²SCAN, with Bader's analysis of the density", "program": "our DFT code", "known_error": "In our tests on over 100 crystals, our DFT code's and VASP's mean charges of an element differed by 0.01 e in the median, and by about 0.3 e at most, in perchlorates, where our DFT code's match a calculation with all the electrons."}, "notes": ["Sites are numbered by element in the order of the structure's list, and are given only where an element's atoms differ by 0.05 e or more.", "A Bader charge is not an oxidation state: in a salt it's usually smaller, and in an alloy it also counts how the atoms share the space.", "Our own script averages the atoms' charges, and gives any maximum of the density on a bond between two like atoms of a non-metal or metalloid to those atoms.", "Electrons between the atoms, as in an electride, count as an atom's unless the density has a maximum there."], "structure": {"cell": {"a": 4.54, "c": 10.291}, "sites": [["Ba", "2a", 0, 0, 0], ["Rh", "2a", 0, 0, 0.3497], ["Ge", "2a", 0, 0, 0.5938], ["Ge", "4b", 0, 0.5, 0.2481]], "relaxed_in": "r²SCAN", "starting_structure": "a calculated one from the Materials Project"}, "values": {"mean_charges_e": {"Ba": 1.23, "Rh": -0.76, "Ge": -0.16}, "charges_of_unlike_sites_e": {"Ge1": -0.31, "Ge2": -0.08}, "mean_basin_volumes_Å3": {"Ba": 24.1, "Rh": 21.2, "Ge": 20.3}}, "ground_state": {"method": "r²SCAN", "program": "our DFT code", "energy_above_hull_meV_per_atom": 11, "magnetic_order": "none"}, "run_times": {"this_property": ["Our DFT code, r²SCAN single point with Bader charges (5 atoms, 864 k-points): 11 s on 4 vCPUs (AMD EPYC)."]}}